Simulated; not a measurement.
{"formula": "Cu2ZnGeS4", "space_group": "I-4", "property": "barrier to an ion's migration", "of": {"ion": "Cu", "charge": 1, "mechanism": "vacancy", "path": "the easiest"}, "method": {"name": "HSE06 in a supercell, on paths from nudged elastic bands in the learned potential PET-MAD", "program": "The DFT code, with UPET 0.3.1 and ASE 3.30 for the paths", "known_error": "In our tests on 21 barriers of charged defects in insulators, nearly all of them vacancies, HSE06 missed the measured one by 0.16 eV on average and was too low in 17, where r²SCAN missed by 0.13 eV."}, "notes": ["The barrier is the least energy, above the lowest form of one isolated vacancy, at which the hops that were found join into an endless path. The energy to make the vacancy, its binding to other defects, and zero-point motion are left out.", "The supercell has 64 atoms and repeats every 10.6 Å, with the crystal's lattice held. The vacancy is made by removing Cu⁺, against a uniform background charge, so no polaron goes with it. The lattice is r²SCAN's, and HSE06's own could give another barrier. The potential has no notion of charge, so its own energies may be those of another charge.", "The potential's own figures and the size corrections come from structures that the learned potential PET-MAD relaxed and DFT didn't. The potential was trained on r²SCAN, and has no notion of charge.", "Each energy has its own size correction, for the strain between the defect and its periodic copies, which the potential finds in a cell of 320 atoms.", "HSE06 samples the supercell's whole zone with one special k-point.", "An element's sites are numbered in the order in which the structure lists them.", "The search follows a limited number of forms and hops, and can miss a lower path.", "Fixed settings of the search for hops, unless a run says otherwise: BFGS relaxes the defect's forms to 0.015 eV/Å or for 150 steps, whichever comes first. Each hop is first relaxed halfway along, in up to 5 of the roomiest ways past the atoms in between. Only hops that may bear on a barrier, and a few more, get a band, by one of those ways. Another way gets one only if its middle lies below that band's top, so a lower way can be missed. A band starts with 5 to 9 images between its ends, and has springs of 1 eV/Å² and the improved tangent. FIRE moves it to 0.3 eV/Å or for 25 steps, and then, with its top image climbing and looser limits for the others, to 0.04 eV/Å or for 80 steps. A band that passes a resting place is split there. A top image that hasn't settled is then moved on its own, by BFGS. A hop is given up if its ends relax to other places, if over 0.12 eV/Å is left on its top image, or if an atom jumps over 2.2 Å between images. In a larger cell BFGS relaxes each form and saddle to 0.01 eV/Å or for 110 steps, with a saddle kept from moving along its unstable mode, or along its band if none is found. It counts as lost there if its fastest atom's distance to one of its 4 nearest neighbours changes by over 0.3 Å. Any band still running 120 minutes into the search is stopped, and so is any relaxation at 180 minutes.", "Fixed settings of the denser bands in PET-MAD: up to 12 hops that still have no saddle, and may decide the easiest path or the barrier that was asked for, get such bands from two starts, and keep the lower. Those have 7 to 35 images between their ends, whatever number the run has set, and springs of 5 eV/Å². FIRE moves them whole for up to 250 steps, and only then do their top images climb, by BFGS. They are given up 220 minutes into the search, and in this potential the search's other two limits on time are 180 minutes longer than usual.", "Fixed settings of DFT's correction of a hop: it takes up to 10 quasi-Newton steps, which start from the potential's force constants and move no atom over 0.2 Å. They end once the next is predicted to change the energy by under 0.02 eV, or 0.06 after the last that is allowed, and that change is added. A saddle whose first forces reach 0.15 eV/Å (rms) is also tested by a step off it, if any step is left. HSE06 takes its own such steps after the semilocal functional's, from that one's geometry and force constants wherever it has settled the cell.", "The remaining notes are on the crystal's structure and ground state.", "r²SCAN puts Cu's and Ag's filled d levels too high, so such a compound's gap is typically 0.6 to 1.1 eV too narrow, and can close."], "structure": {"cell": {"a": 5.308, "c": 10.526}, "sites": [["Cu", "2a", 0, 0, 0], ["Cu", "2c", 0, 0.5, 0.25], ["Zn", "2b", 0, 0, 0.5], ["Ge", "2d", 0, 0.5, 0.75], ["S", "8g", 0.2423, 0.2501, 0.8729]], "relaxed_in": "r²SCAN", "starting_structure": "a calculated one from the Materials Cloud three-dimensional crystals database, as copied in the data set Massive Atomic Diversity"}, "values": {"barrier_eV": 0.93, "path_crosses_the_crystal": "in all three directions", "hops_calculated_in_DFT": [{"between": "Cu1 and Cu2", "length_Å": 3.74, "direction": "along ⟨201⟩", "saddle_above_the_lowest_form_eV": 0.93}], "energy_above_the_lowest_form_eV": {"Cu1": 0.0, "Cu2": 0.01}, "neighbours_of_the_moving_ion": {"at_the_limiting_saddle": "3 S at 2.21 to 2.50 Å, 1 more S at 2.70 Å and 1 Ge at 2.80 Å", "nearest_other_atom_there": "Zn at 2.97 Å", "nearest_S_there_had_they_not_moved": "1.94 to 2.64 Å", "nearest_S_when_it_is_on_its_lattice_site": "4 at 2.30 Å"}, "size_correction_in_the_barrier_eV": -0.01, "by_the_learned_potential_alone": {"barrier_eV": 0.97, "energies_along_the_limiting_hop_without_size_correction_eV": [0.03, 0.19, 0.52, 0.84, 0.95, 0.98, 0.67, 0.21, 0.0], "limiting_hop_bows_by_Å": 0.7}}, "ground_state": {"method": "r²SCAN", "program": "dft", "energy_above_hull_meV_per_atom": 0, "magnetic_order": "none"}, "notes_on_the_results": {"notes": ["As the potential relaxes it, without DFT, the vacancy is lowest at Cu2. It is 0.02 eV higher at Cu1.", "The potential's figures are counted from its own lowest form, which it puts 0.02 eV below the one that is lowest in HSE06.", "For comparison, r²SCAN by the DFT code puts the limiting saddle 0.99 eV above the same form of the vacancy, with the same correction for the cell's size, where HSE06 has 0.93. r²SCAN's forces were already small for the vacancy, which it left as the potential had relaxed it.", "On the vacancy as the potential had relaxed it, HSE06 found forces of 0.27 eV/Å (rms), and took 1 step, which moved atoms by up to 0.05 Å. On the saddle as r²SCAN had relaxed it, HSE06 found forces of 0.24 eV/Å (rms), and took 1 step, which moved atoms by up to 0.14 Å.", "Of 3 candidate hops, the potential has a finished band for each. With no correction for the cell's size, it has the limiting hop's top at 0.98 eV. The lowest hops that this calculation left to the potential are one from Cu2 to Cu2, of 5.31 Å along a, with its top at 1.24 eV; one from Cu1 to Cu1, of 5.31 Å along a, at 1.49 eV.", "In the supercell the potential has 0.98 eV for the saddle that limits its own easiest path, and on the same structures, with no atom moved, a second potential, PET-OMat, has 0.98 eV."]}, "run_times": {"this_property": ["HSE06 single point, 8 runs: from 10 s (8 atoms, 32 k-points) to 79 s (63 atoms, 1 k-point, charged cell) on 16 vCPUs (AMD EPYC), summing to 7.2 min.", "r²SCAN single point, 5 runs: from 7 s (8 atoms, 32 k-points) to 27 s (63 atoms, 1 k-point, charged cell) on 4 vCPUs (AMD EPYC), summing to 1.8 min.", "The learned potential PET-MAD, relaxations and nudged elastic bands for a vacancy's hops, then single points of the smaller cell in PET-OMat (63 atoms, at least 3 paths, minima and saddles relaxed again with 319 atoms): 3.0 min on 16 vCPUs (AMD EPYC).", "The learned potential PET-MAD, finite-difference Hessian to precondition DFT's steps, 3 runs (63 atoms): 39 to 42 s each on 4 vCPUs (AMD EPYC), summing to 2.0 min.", "Together these used 3.0 vCPU-hours."]}}